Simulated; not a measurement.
{"formula": "Ge2TeSe", "space_group": "Pm", "property": "point defect", "of": {"defect": "Se vacancy"}, "method": {"name": "r²SCAN+rVV10 supercell at one k-point, searched from several starting structures in PBEsol, corrected for its size, and set against HSE06's band edges", "program": "VASP 6.6.1, with our DFT code for the band edges and the permittivity, and pydefect 0.10.1 for the correction", "known_error": "Seven anion vacancies' levels were 0.6 eV from measured ones on average; formation energies were 0.5 eV off for Schottky and Frenkel pairs, nearly all in halides, and a like calculation of neutral oxygen vacancies was 0.8 eV off; those tests had no host whose gap r²SCAN closes."}, "notes": ["Charges from +2 to 0 were calculated, in a supercell of 48 atoms whose images lie 11.1 Å apart. There, at one mean-value k-point, away from Γ, VASP relaxed eight defect structures with PBEsol, and then, with r²SCAN+rVV10, the best at each charge that the defect held. A relaxation stops, often at its first step in the second functional, once it is predicted to gain under 4 meV more in the first or 8 meV in the second, and that gain is counted. One that runs out of steps may have up to 50 meV left. The size correction (after Kumagai and Oba) uses a static permittivity of 37 to 99 by axis, from our DFT code's perturbation theory with r²SCAN. That functional gives this crystal next to no gap, so the permittivity is a rough one, from a coarse k-mesh that avoids the points of high symmetry.", "Only the nearest neighbours are listed, so longer bonds may be left out."], "caution": "Some of these results are doubtful; see the notes after them.", "values": {"host_band_gap_eV": 0.2, "stable_charges": null, "transition_levels": null, "formation_energy_with_fermi_level_at_valence_band_top_eV": {"+2": 2.36, "+1": 2.28, "0": 1.97}, "formation_energy_with_fermi_level_in_mid_gap_eV": null, "growth_for_these_energies": {"favours_the_defect": "most", "chemical_potentials_from_elements_at_0_K_eV": {"Se": -0.48}, "in_equilibrium_with": ["the phases into which the crystal would decompose, in its place", "elemental Ge", "solid GeTe from Alexandria"]}, "opposite_growth": {"chemical_potentials_from_elements_at_0_K_eV": {"Se": -0.42}, "in_equilibrium_with": ["the phases into which the crystal would decompose, in its place", "solid GeTe from Alexandria", "solid GeSe₂ from the Materials Project"], "adds_to_formation_energy_eV": 0.06}}, "structure": {"cell": {"a": 4.276, "b": 4.045, "c": 5.91, "beta": 94.32}, "sites": [["Ge", "1a", 0, 0, 0], ["Ge", "1b", 0.4645, 0.5, 0.4688], ["Te", "1a", 0.9223, 0, 0.5162], ["Se", "1b", 0.3965, 0.5, 0.03]], "relaxed_in": "r²SCAN+rVV10", "starting_structure": "an ordered model of a disordered alloy, made by putting other elements into a structure from the Materials Project or the Crystallography Open Database and relaxing it with the learned potential PET-OMat"}, "ground_state": {"method": "r²SCAN+rVV10", "program": "our DFT code", "energy_above_hull_meV_per_atom": 58, "magnetic_order": "none"}, "notes_on_the_results": {"notes": ["Aligned by the mean electrostatic potential, HSE06's valence-band top lies 0.05 eV below r²SCAN+rVV10's, and its conduction-band bottom 0.13 eV above r²SCAN+rVV10's, whose gap is 0.03 eV with the supercell's settings. Since its bands meet or nearly do, r²SCAN+rVV10's edges needn't be the same states as HSE06's, so whatever rests on them is rough. Spin–orbit coupling is left out, and may narrow that gap by up to a few tenths of an eV. Unless it is said below, a deep level stays put while those edges move, so its depth changes by that edge's shift.", "The defect is neutral at every Fermi level, with no level in the gap. No positive state was found to be stable in the gap (though the crossing (+1/0) lies only 0.31 eV inside the valence band).", "At a charge of 0, one Ge atom nearby moves 1.2 Å towards the site, and then has 1 Ge at 2.69 Å and 2 Te at 2.79 Å.", "At a charge of +2 it or the atoms near it can rearrange, but the best such structure that was found misses being stable by 0.39 eV where it comes nearest: its 3 nearest Ge (at first 2.59 to 2.64 Å away) move by up to 0.5 Å outwards and 0.6 Å inwards.", "These energies put the crystal 58 meV per atom above its competing phases of other formulas, so it is taken as level with them, which narrows the chemical potentials' range or fixes them.", "No run was made at a negative charge, since the search stops where PBEsol shows no level of the defect's own for more electrons, so such a state isn't ruled out.", "A separate search, for the crystal's doping limits, found this defect lower, with a formation energy at the valence-band top of 0.81 eV at a charge of −2 and 0.62 eV at −3. So which charges are stable isn't settled, nor is any level or energy that this undercuts.", "These numbers aren't settled, and are only for information. The charges that came out stable are 0. In mid-gap the formation energy came out at 1.97 eV.", "No growth is in equilibrium with so unstable a crystal. Its own atoms' chemical potentials are on average 0.06 eV higher than those that are used, and one element's may be several times that, which would shift the formation energies, but not the levels.", "The remaining notes are on the crystal's structure and ground state.", "The ground state's bands, in r²SCAN+rVV10, touch or overlap only slightly, and that functional can close a real gap."]}, "run_times": {"this_property": ["Our DFT code, r²SCAN single point, 2 runs (4 atoms): 5 s (90 k-points) and 8 s (350 k-points) on 4 vCPUs (AMD EPYC).", "Our DFT code, r²SCAN single point with band energies, 6 runs (4 atoms): from 6 s (216 k-points, bands at 20 k-points) to 15 s (216 k-points, bands at 339 k-points) on 4 vCPUs (AMD EPYC), summing to 53 s.", "Our DFT code, r²SCAN single point with band energies (4 atoms, 216 k-points, bands at 2,024 k-points): 24 s on 16 vCPUs (AMD EPYC).", "Our DFT code, HSE06 single point with band energies, 4 runs (4 atoms, 168 k-points): from 54 s (bands at 3 k-points) to 3.1 min (bands at 9 k-points) on 16 vCPUs, summing to 6.4 min.", "Our DFT code, r²SCAN DFPT permittivity and Born charges with their ground state (4 atoms, 72 k-points): 79 s on 4 vCPUs (AMD EPYC).", "Our DFT code, r²SCAN DFPT Γ-point phonons with their ground state (4 atoms, 72 k-points): 3.1 min on 4 vCPUs (AMD EPYC).", "pydefect, finite-size charge corrections, 6 runs: 2 to 3 s each on 4 vCPUs (AMD EPYC), summing to 15 s.", "Its runs, timed or not, include those on the perfect crystal, and any on an element, but not those behind its hull of competing phases."]}}